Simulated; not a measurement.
{"material": "Pd on CdZnTe₂(110)", "family": "semiconductors under one contact", "design": {"semiconductor": "CdZnTe2", "face": "(110)", "contact": "Pd"}, "name": "Pd on CdZnTe₂(110)", "semiconductor": "CdZnTe2", "semiconductor_face": "(110)", "contact": "Pd", "contact_structure": "fcc", "contact_space_group": "Fm-3m", "spin": "none, so any magnetic order is left out", "terminating_element": null, "segregated_element": null, "method": "Periodic cells of alternating semiconductor and contact, each with two interfaces and its own orientation of the contact, which takes the strain. The learned potential PET-MAD chose each cell's endings and arrangement. Our DFT code then relaxed all but the semiconductor's middle in r²SCAN (PAW, 480 eV). A barrier joins r²SCAN's Fermi level to the bulk's HSE06 band edges through the electrostatic potential in that middle, with spin–orbit coupling in the valence edge. It and the interface energy are means of the cell's two interfaces. The interface energy is against the bulk semiconductor and the strained contact, whose strain energy is the learned potential's, at the chemical potentials given, which are in the middle of any range that is left free, and against the pure element for any added atoms. That with no reservoir has each cell at the potentials that favour it least, of those that the two crystals allow with the difference between the two mixed elements held as given. A relaxation has settled once its forces are under 0.12 eV/Å and the next step promises under 0.03 eV, or once they are under 0.35 eV/Å and two steps have gained under 0.03 eV.", "check_against_measurements": {"summary": "The calculated electron barriers were compared with 84 published values, for cleanly laid metals and a few silicides on 16 semiconductors, and their difference between two semiconductors under one contact was 0.42 eV off (root mean square), or 0.38 eV without two partly finished cases. Diamond, SiC, GaN and ZnO were then set aside, as their barriers had been 0.6 to 1.2 eV off in separate checks of changing the contact, and on the other eleven it was 0.30 eV off, against 0.58 eV for predicting none, with barriers that were 0.16 eV too low on average, and nearly 0.4 eV on ZnS, ZnTe and CdTe. The difference between two contacts on one III–V crystal was worse than predicting none, and so was that between two nitrides or other such compounds on Si or Ge. On Ge, counting a later comparison, six of the seven contacts that were calculated under 0.35 eV measure 0.49 to 0.60. The ordered alloys, InAs, GaSb, AlSb, AlP, BP, BAs, BeTe, CdSe, the polar faces of CdS, compound contacts on any of these but Si and Ge, hole barriers, interface energies and the effect of changing the face are unchecked.", "properties": {"electron barrier": {"bar": "missed, with an error in a change of 0.42 eV, against a bar of 0.40 and 1.50 for predicting no change, once two partly finished cases are counted", "least_change_taken_as_resolved": "0.45 eV"}}, "failed": {"a barrier's change between two contacts on one III–V crystal": "an error in a change of 0.22 eV, against a bar of 0.40 and 0.17 for predicting no change", "a barrier's change between two nitrides or other such compounds on Si or Ge": "an error in a change of 0.36 eV, against a bar of 0.40 and 0.26 for predicting no change"}}, "notes": ["every interface is clean and at 0 K; the search lets the outer 3 to 4 Å of each crystal mix, which for a reactive metal can take up most or all of the contact, as that may be only 11 Å thick", "the search is short and can miss the lowest arrangement, and the barriers have no image lowering or band bending", "the k-mesh is shifted to leave out the zone's centre, so states at a band's very edge aren't sampled; a negative barrier means that the Fermi level lies in the band, and its size is rough", "VASP supplied the band edges' small steps from the k-mesh to the true extrema, and the spin–orbit shift", "the two mixed elements' chemical potentials differ as the energies of formation of CdTe and ZnTe do, or as nearly as the contact allows", "CdZnTe₂ is an ordered crystal, which stands for the alloy with equal parts", "a parent compound's calculated gap is 0.2 to 0.4 eV too narrow, so this crystal's is probably narrower than the real alloy's"], "caution": "Some of these results are doubtful; see the notes after them.", "electron_barrier_eV": 0.69, "hole_barrier_eV": 0.78, "hse06_band_gap_eV": 1.48, "interface_energy_J_per_m2": -0.17, "interface_energy_with_no_reservoir_J_per_m2": -0.14, "values_are": "means over the cells", "cells_without_a_result": 0, "barrier_standard_error_eV": 0.07, "barrier_standard_error_is": "from the 0.14 eV by which such a contact's cells usually scatter", "chemical_potentials_against_the_elements_eV": {"Cd": -0.56, "Zn": -0.56, "Te": -0.56, "Pd": 0.0}, "cells": [{"contact_face": "(110)", "contact_strains_percent": [-0.1, -1.0], "area_angstrom2": 85.5, "formula": "Cd18Pd75Te39Zn21", "electron_barrier_eV": 0.69, "hole_barrier_eV": 0.79, "interface_energy_J_per_m2": -0.1, "rough_electron_barriers_at_the_semiconductors_upper_and_lower_faces_from_the_field_in_its_middle_eV": [0.78, 0.6], "k_mesh": [4, 2, 1], "largest_force_eV_per_angstrom": 0.046, "relaxation_settled": true, "thickest_mixed_layer_angstrom": 2.0, "contact_atoms": 75, "contact_atoms_over_3.6_angstrom_from_the_semiconductors": 37, "structure_from_the_learned_potential": {"lattice_angstrom": [[4.468, 6.376, 0.0], [-8.936, 6.376, 0.0], [-0.367, -2.833, 40.718]], "species": ["Pd", "Pd", "Pd", "Pd", "Pd", "Pd", "Pd", "Pd", "Pd", "Pd", "Pd", "Pd", "Pd", "Pd", "Pd", "Pd", "Zn", "Te", "Pd", "Pd", "Pd", "Pd", "Pd", "Pd", "Zn", "Zn", "Te", "Te", "Pd", "Pd", "Pd", "Cd", "Te", "Cd", "Te", "Te", "Cd", "Zn", "Te", "Zn", "Te", "Zn", "Te", "Te", "Cd", "Te", "Cd", "Te", "Cd", "Zn", "Te", "Zn", "Te", "Zn", "Te", "Te", "Cd", "Te", "Cd", "Te", "Cd", "Zn", "Te", "Zn", "Te", "Zn", "Te", "Te", "Cd", "Te", "Cd", "Te", "Cd", "Zn", "Te", "Zn", "Te", "Zn", "Te", "Te", "Cd", "Te", "Cd", "Te", "Cd", "Zn", "Zn", "Te", "Zn", "Te", "Te", "Cd", "Te", "Cd", "Te", "Te", "Te", "Pd", "Pd", "Cd", "Pd", "Te", "Te", "Zn", "Zn", "Pd", "Pd", "Pd", "Pd", "Pd", "Pd", "Pd", "Zn", "Pd", "Pd", "Pd", "Pd", "Pd", "Pd", "Pd", "Pd", "Pd", "Pd", "Pd", "Pd", "Pd", "Pd", "Pd", "Pd", "Pd", "Pd", "Pd", "Pd", "Pd", "Pd", "Pd", "Pd", "Pd", "Pd", "Pd", "Pd", "Pd", "Pd", "Pd", "Pd", "Pd", "Pd", "Pd", "Pd", "Pd", "Pd", "Pd", "Pd"], "cartesian_positions_angstrom": [[-1.821, 6.374, -16.4], [-4.059, 3.183, -16.394], [0.416, 4.783, -16.386], [-1.812, 1.578, -16.37], [-8.528, 6.362, -16.369], [-6.293, 4.778, -16.37], [-6.301, 9.56, -16.344], [-4.062, 7.951, -16.365], [-4.076, 10.334, -15.01], [-1.822, 8.762, -14.985], [-4.059, 5.55, -14.976], [-6.29, 7.168, -14.967], [-1.82, 4.003, -14.981], [0.434, 7.147, -14.973], [0.411, 2.436, -14.923], [2.64, 5.521, -14.859], [0.444, 4.799, -13.746], [-1.768, 1.584, -13.622], [-1.797, 6.318, -13.596], [-8.537, 6.405, -13.509], [-6.425, 9.569, -13.392], [-6.285, 4.734, -13.473], [-3.962, 3.139, -13.448], [-4.078, 7.961, -13.422], [-4.189, 10.449, -12.522], [-3.874, 5.479, -12.409], [-1.726, 8.618, -12.298], [-6.379, 7.216, -12.266], [-1.497, 3.962, -12.216], [0.459, 7.006, -12.114], [2.741, 5.573, -11.897], [-2.731, 2.388, -10.409], [0.021, 5.103, -10.318], [2.106, 3.147, -10.389], [-4.521, 11.222, -9.856], [-4.145, 4.887, -9.817], [-2.077, 9.904, -9.656], [-4.495, 6.481, -7.728], [-2.197, 7.827, -7.798], [-8.904, 6.452, -7.724], [-6.729, 7.94, -7.943], [0.004, 6.316, -7.831], [2.228, 7.795, -7.819], [-4.468, 4.912, -5.585], [-2.234, 9.564, -5.585], [-4.468, 11.288, -5.585], [2.234, 3.188, -5.585], [0.0, 4.912, -5.585], [-2.234, 3.188, -5.585], [-4.468, 6.376, -3.351], [-2.234, 7.841, -3.351], [-8.936, 6.376, -3.351], [-6.702, 7.841, -3.351], [0.0, 6.376, -3.351], [2.234, 7.841, -3.351], [-4.468, 4.912, -1.117], [-2.234, 9.564, -1.117], [-4.468, 11.288, -1.117], [2.234, 3.188, -1.117], [0.0, 4.912, -1.117], [-2.234, 3.188, -1.117], [-4.468, 6.376, 1.117], [-2.234, 7.841, 1.117], [-8.936, 6.376, 1.117], [-6.702, 7.841, 1.117], [0.0, 6.376, 1.117], [2.234, 7.841, 1.117], [-4.468, 4.912, 3.351], [-2.234, 9.564, 3.351], [-4.468, 11.288, 3.351], [2.234, 3.188, 3.351], [0.0, 4.912, 3.351], [-2.234, 3.188, 3.351], [-4.468, 6.376, 5.585], [-2.234, 7.841, 5.585], [-8.936, 6.376, 5.585], [-6.702, 7.841, 5.585], [0.0, 6.376, 5.585], [2.234, 7.841, 5.585], [-4.464, 4.882, 7.813], [-2.24, 9.521, 7.867], [-4.438, 11.327, 7.828], [2.268, 3.245, 7.762], [-0.018, 4.887, 7.78], [-2.239, 3.156, 7.837], [-4.329, 6.459, 9.929], [-0.13, 6.392, 9.96], [-6.619, 7.833, 9.954], [0.025, 0.096, 10.028], [2.154, 7.801, 10.079], [-2.219, 7.957, 10.196], [-6.472, 9.809, 11.869], [-0.031, 4.72, 12.099], [-2.458, 3.236, 12.206], [-4.266, 11.436, 12.252], [-4.595, 5.373, 12.563], [-1.681, 7.739, 13.654], [-2.436, 5.331, 14.226], [-4.267, 3.143, 14.342], [-2.265, 10.71, 14.388], [-4.296, 7.343, 14.488], [2.197, 7.613, 14.679], [-6.472, 8.924, 14.694], [-4.442, 12.299, 14.824], [-0.075, 4.415, 14.845], [-0.072, 6.784, 15.748], [0.101, 1.945, 15.836], [2.226, 5.109, 15.853], [-6.621, 6.608, 15.92], [-4.411, 9.937, 15.949], [-2.214, 8.412, 16.046], [-2.142, 3.474, 16.094], [-4.36, 5.153, 16.156], [-2.186, 5.922, 17.287], [0.045, 9.152, 17.352], [-2.163, 10.75, 17.379], [-4.429, 7.496, 17.375], [-4.417, 12.298, 17.393], [2.254, 7.457, 17.379], [-6.661, 9.11, 17.401], [0.058, 4.37, 17.404], [0.034, 1.942, 18.762], [0.022, 6.737, 18.749], [-2.192, 8.324, 18.767], [2.281, 5.125, 18.782], [-4.413, 9.911, 18.797], [-4.404, 5.137, 18.792], [-6.657, 6.726, 18.796], [-2.186, 3.539, 18.81], [-2.186, 10.714, 20.177], [-4.424, 7.523, 20.168], [-4.424, 12.307, 20.177], [-6.661, 9.115, 20.172], [2.27, 7.515, 20.15], [0.049, 4.341, 20.17], [0.036, 9.113, 20.156], [-2.185, 5.938, 20.151], [-4.426, 9.914, 21.574], [-6.658, 6.725, 21.575], [2.28, 5.13, 21.571], [0.041, 1.944, 21.551], [0.042, 6.728, 21.549], [-2.195, 3.539, 21.556], [-2.194, 8.321, 21.558], [-4.422, 5.131, 21.568], [-6.658, 9.107, 22.974], [-4.419, 12.307, 22.966], [0.046, 4.336, 22.945], [2.277, 7.524, 22.941], [-2.191, 5.934, 22.954], [0.035, 9.114, 22.948], [-4.426, 7.517, 22.95], [-2.192, 10.713, 22.971]]}, "structure_relaxed_in_r2scan": {"lattice_angstrom": [[4.468, 6.376, 0.0], [-8.936, 6.376, 0.0], [-0.38, -2.824, 40.735]], "species": ["Pd", "Pd", "Pd", "Pd", "Pd", "Pd", "Pd", "Pd", "Pd", "Pd", "Pd", "Pd", "Pd", "Pd", "Pd", "Pd", "Zn", "Te", "Pd", "Pd", "Pd", "Pd", "Pd", "Pd", "Zn", "Zn", "Te", "Te", "Pd", "Pd", "Pd", "Cd", "Te", "Cd", "Te", "Te", "Cd", "Zn", "Te", "Zn", "Te", "Zn", "Te", "Te", "Cd", "Te", "Cd", "Te", "Cd", "Zn", "Te", "Zn", "Te", "Zn", "Te", "Te", "Cd", "Te", "Cd", "Te", "Cd", "Zn", "Te", "Zn", "Te", "Zn", "Te", "Te", "Cd", "Te", "Cd", "Te", "Cd", "Zn", "Te", "Zn", "Te", "Zn", "Te", "Te", "Cd", "Te", "Cd", "Te", "Cd", "Zn", "Zn", "Te", "Zn", "Te", "Te", "Cd", "Te", "Cd", "Te", "Te", "Te", "Pd", "Pd", "Cd", "Pd", "Te", "Te", "Zn", "Zn", "Pd", "Pd", "Pd", "Pd", "Pd", "Pd", "Pd", "Zn", "Pd", "Pd", "Pd", "Pd", "Pd", "Pd", "Pd", "Pd", "Pd", "Pd", "Pd", "Pd", "Pd", "Pd", "Pd", "Pd", "Pd", "Pd", "Pd", "Pd", "Pd", "Pd", "Pd", "Pd", "Pd", "Pd", "Pd", "Pd", "Pd", "Pd", "Pd", "Pd", "Pd", "Pd", "Pd", "Pd", "Pd", "Pd", "Pd", "Pd"], "cartesian_positions_angstrom": [[-1.821, 6.369, -16.414], [-4.05, 3.186, -16.395], [0.421, 4.781, -16.381], [-1.805, 1.579, -16.387], [-8.523, 6.362, -16.359], [-6.287, 4.776, -16.392], [-6.302, 9.564, -16.329], [-4.067, 7.949, -16.388], [-4.069, 10.331, -15.021], [-1.822, 8.757, -15.012], [-4.062, 5.557, -14.982], [-6.277, 7.167, -14.979], [-1.805, 4.011, -14.996], [0.423, 7.151, -14.99], [0.416, 2.433, -14.917], [2.639, 5.52, -14.843], [0.441, 4.794, -13.733], [-1.782, 1.576, -13.641], [-1.797, 6.311, -13.601], [-8.532, 6.433, -13.504], [-6.431, 9.562, -13.369], [-6.292, 4.729, -13.484], [-3.944, 3.145, -13.464], [-4.063, 7.968, -13.437], [-4.209, 10.474, -12.536], [-3.864, 5.464, -12.395], [-1.715, 8.633, -12.344], [-6.348, 7.194, -12.275], [-1.514, 3.969, -12.2], [0.458, 7.011, -12.121], [2.741, 5.579, -11.834], [-2.689, 2.324, -10.418], [0.048, 5.11, -10.322], [2.104, 3.14, -10.435], [-4.532, 11.233, -9.836], [-4.134, 4.853, -9.799], [-2.088, 9.905, -9.68], [-4.494, 6.478, -7.744], [-2.195, 7.837, -7.799], [-8.892, 6.47, -7.717], [-6.716, 7.954, -7.955], [0.006, 6.306, -7.849], [2.233, 7.792, -7.803], [-4.468, 4.912, -5.585], [-2.234, 9.564, -5.585], [-4.468, 11.288, -5.585], [2.234, 3.188, -5.585], [0.0, 4.912, -5.585], [-2.234, 3.188, -5.585], [-4.468, 6.376, -3.351], [-2.234, 7.841, -3.351], [-8.936, 6.376, -3.351], [-6.702, 7.841, -3.351], [0.0, 6.376, -3.351], [2.234, 7.841, -3.351], [-4.468, 4.912, -1.117], [-2.234, 9.564, -1.117], [-4.468, 11.288, -1.117], [2.234, 3.188, -1.117], [0.0, 4.912, -1.117], [-2.234, 3.188, -1.117], [-4.468, 6.376, 1.117], [-2.234, 7.841, 1.117], [-8.936, 6.376, 1.117], [-6.702, 7.841, 1.117], [0.0, 6.376, 1.117], [2.234, 7.841, 1.117], [-4.468, 4.912, 3.351], [-2.234, 9.564, 3.351], [-4.468, 11.288, 3.351], [2.234, 3.188, 3.351], [0.0, 4.912, 3.351], [-2.234, 3.188, 3.351], [-4.468, 6.376, 5.585], [-2.234, 7.841, 5.585], [-8.936, 6.376, 5.585], [-6.702, 7.841, 5.585], [0.0, 6.376, 5.585], [2.234, 7.841, 5.585], [-4.469, 4.874, 7.8], [-2.255, 9.516, 7.868], [-4.445, 11.33, 7.827], [2.262, 3.24, 7.775], [-0.02, 4.887, 7.779], [-2.243, 3.155, 7.838], [-4.311, 6.459, 9.913], [-0.16, 6.401, 9.957], [-6.618, 7.821, 9.951], [0.014, 0.102, 10.039], [2.141, 7.8, 10.068], [-2.227, 7.974, 10.198], [-6.465, 9.788, 11.878], [-0.022, 4.68, 12.056], [-2.486, 3.248, 12.174], [-4.253, 11.41, 12.225], [-4.619, 5.354, 12.539], [-1.68, 7.7, 13.677], [-2.469, 5.295, 14.168], [-4.269, 3.12, 14.324], [-2.254, 10.7, 14.413], [-4.294, 7.322, 14.504], [2.208, 7.619, 14.695], [-6.461, 8.934, 14.726], [-4.452, 12.292, 14.797], [-0.094, 4.426, 14.828], [-0.08, 6.786, 15.745], [0.105, 1.95, 15.834], [2.214, 5.103, 15.842], [-6.623, 6.605, 15.918], [-4.408, 9.951, 15.957], [-2.209, 8.42, 16.047], [-2.151, 3.498, 16.091], [-4.357, 5.149, 16.168], [-2.19, 5.932, 17.293], [0.042, 9.152, 17.351], [-2.169, 10.762, 17.386], [-4.439, 7.509, 17.376], [-4.434, 12.307, 17.385], [2.247, 7.461, 17.38], [-6.667, 9.119, 17.414], [0.058, 4.371, 17.405], [0.022, 1.946, 18.771], [0.022, 6.737, 18.746], [-2.196, 8.325, 18.77], [2.275, 5.131, 18.801], [-4.417, 9.922, 18.801], [-4.41, 5.146, 18.792], [-6.667, 6.735, 18.796], [-2.191, 3.546, 18.805], [-2.191, 10.72, 20.173], [-4.429, 7.53, 20.169], [-4.432, 12.317, 20.177], [-6.664, 9.112, 20.18], [2.265, 7.527, 20.157], [0.047, 4.34, 20.17], [0.032, 9.117, 20.15], [-2.187, 5.942, 20.147], [-4.434, 9.927, 21.588], [-6.661, 6.727, 21.589], [2.275, 5.133, 21.586], [0.037, 1.948, 21.572], [0.037, 6.733, 21.549], [-2.201, 3.546, 21.553], [-2.202, 8.329, 21.553], [-4.426, 5.137, 21.563], [-6.668, 9.111, 22.997], [-4.421, 12.313, 22.985], [0.034, 4.344, 22.956], [2.272, 7.532, 22.953], [-2.202, 5.941, 22.956], [0.024, 9.118, 22.95], [-4.433, 7.528, 22.961], [-2.2, 10.722, 22.978]]}}, {"contact_face": "(311)", "contact_strains_percent": [2.9, -6.3], "area_angstrom2": 85.5, "formula": "Cd19Pd76Te40Zn21", "electron_barrier_eV": 0.85, "hole_barrier_eV": 0.63, "interface_energy_J_per_m2": -0.19, "k_mesh": [4, 2, 1], "largest_force_eV_per_angstrom": 0.05, "relaxation_settled": true, "thickest_mixed_layer_angstrom": 3.8, "contact_atoms": 76, "contact_atoms_over_3.6_angstrom_from_the_semiconductors": 31, "structure_from_the_learned_potential": {"lattice_angstrom": [[4.468, 6.376, 0.0], [-8.936, 6.376, 0.0], [2.977, 1.512, 41.679]], "species": ["Pd", "Pd", "Pd", "Pd", "Pd", "Pd", "Pd", "Zn", "Pd", "Pd", "Pd", "Pd", "Pd", "Pd", "Zn", "Te", "Pd", "Zn", "Pd", "Pd", "Pd", "Te", "Te", "Te", "Pd", "Pd", "Pd", "Cd", "Te", "Cd", "Te", "Te", "Cd", "Zn", "Te", "Zn", "Te", "Zn", "Te", "Te", "Cd", "Te", "Cd", "Te", "Cd", "Zn", "Te", "Zn", "Te", "Zn", "Te", "Te", "Cd", "Te", "Cd", "Te", "Cd", "Zn", "Te", "Zn", "Te", "Zn", "Te", "Te", "Cd", "Te", "Cd", "Te", "Cd", "Zn", "Te", "Zn", "Te", "Zn", "Te", "Te", "Cd", "Te", "Cd", "Te", "Cd", "Te", "Zn", "Zn", "Zn", "Te", "Te", "Te", "Te", "Cd", "Te", "Cd", "Cd", "Pd", "Pd", "Pd", "Cd", "Pd", "Pd", "Zn", "Pd", "Te", "Pd", "Pd", "Te", "Zn", "Te", "Pd", "Pd", "Pd", "Pd", "Pd", "Pd", "Zn", "Pd", "Pd", "Pd", "Pd", "Pd", "Pd", "Pd", "Pd", "Pd", "Pd", "Pd", "Pd", "Pd", "Pd", "Pd", "Pd", "Pd", "Pd", "Pd", "Pd", "Pd", "Pd", "Pd", "Pd", "Pd", "Pd", "Pd", "Pd", "Pd", "Pd", "Pd", "Pd", "Pd", "Pd", "Pd", "Pd", "Pd", "Pd", "Pd", "Pd", "Pd", "Pd"], "cartesian_positions_angstrom": [[-2.794, 2.552, -16.189], [2.297, 4.414, -16.066], [-4.071, 11.716, -16.083], [-6.014, 6.248, -16.086], [-3.458, 7.113, -16.057], [-0.888, 8.085, -16.048], [-0.261, 3.505, -16.048], [-4.958, 4.125, -15.12], [0.123, 5.882, -14.798], [-5.514, 8.632, -14.772], [2.728, 6.813, -14.782], [0.801, 1.385, -14.776], [-2.924, 9.494, -14.735], [-2.479, 4.71, -14.697], [-5.064, 10.979, -13.892], [-2.087, 7.074, -13.767], [0.67, 8.565, -13.662], [-1.162, 2.735, -13.699], [-7.173, 5.526, -13.595], [-4.58, 6.336, -13.582], [1.428, 3.781, -13.478], [1.518, 6.294, -12.5], [-6.62, 7.867, -12.466], [-1.398, 9.982, -12.426], [-0.827, 4.902, -12.278], [-0.324, 0.47, -12.248], [-3.416, 4.407, -12.07], [-1.904, 2.477, -10.723], [-4.502, 11.538, -10.096], [-6.607, 9.691, -9.997], [-0.14, 4.606, -9.746], [-4.074, 4.612, -9.552], [-2.213, 10.048, -9.551], [-4.456, 6.481, -7.74], [-2.23, 7.864, -7.82], [-9.02, 6.418, -7.757], [-6.703, 7.843, -7.849], [0.023, 6.416, -7.778], [2.206, 7.873, -7.959], [-4.468, 4.912, -5.585], [-2.234, 9.564, -5.585], [-4.468, 11.288, -5.585], [2.234, 3.188, -5.585], [0.0, 4.912, -5.585], [-2.234, 3.188, -5.585], [-4.468, 6.376, -3.351], [-2.234, 7.841, -3.351], [-8.936, 6.376, -3.351], [-6.702, 7.841, -3.351], [0.0, 6.376, -3.351], [2.234, 7.841, -3.351], [-4.468, 4.912, -1.117], [-2.234, 9.564, -1.117], [-4.468, 11.288, -1.117], [2.234, 3.188, -1.117], [0.0, 4.912, -1.117], [-2.234, 3.188, -1.117], [-4.468, 6.376, 1.117], [-2.234, 7.841, 1.117], [-8.936, 6.376, 1.117], [-6.702, 7.841, 1.117], [0.0, 6.376, 1.117], [2.234, 7.841, 1.117], [-4.468, 4.912, 3.351], [-2.234, 9.564, 3.351], [-4.468, 11.288, 3.351], [2.234, 3.188, 3.351], [0.0, 4.912, 3.351], [-2.234, 3.188, 3.351], [-4.468, 6.376, 5.585], [-2.234, 7.841, 5.585], [-8.936, 6.376, 5.585], [-6.702, 7.841, 5.585], [0.0, 6.376, 5.585], [2.234, 7.841, 5.585], [-4.461, 4.985, 7.855], [-2.169, 9.54, 7.865], [-4.439, 11.206, 7.757], [2.23, 3.144, 7.87], [-0.026, 4.856, 7.724], [-2.282, 3.219, 7.799], [2.224, 7.597, 9.814], [-0.148, 6.374, 9.879], [-4.402, 6.567, 10.025], [-4.416, 12.557, 10.03], [-6.748, 7.835, 10.142], [-2.189, 8.018, 10.255], [-0.363, 4.6, 11.861], [-4.527, 5.159, 12.273], [2.167, 3.295, 12.341], [-4.4, 11.196, 12.335], [-2.37, 1.697, 12.48], [-1.957, 9.52, 12.884], [-2.371, 4.527, 13.607], [1.041, 5.613, 13.814], [3.78, 6.546, 14.28], [-1.566, 7.045, 14.419], [-4.382, 6.364, 14.596], [0.742, 8.514, 14.682], [-1.193, 2.606, 14.774], [1.242, 2.904, 14.965], [-7.125, 6.772, 15.39], [-1.555, 9.629, 15.668], [-0.733, 4.841, 15.887], [-4.079, 8.79, 15.96], [-3.412, 4.311, 16.017], [1.904, 6.133, 16.164], [-3.591, 11.212, 16.949], [-2.855, 6.624, 16.984], [-6.169, 10.176, 17.038], [-0.3, 7.487, 17.029], [-2.159, 2.187, 17.065], [-5.42, 5.642, 17.087], [0.268, 2.983, 17.377], [-7.506, 7.258, 18.086], [-4.363, 3.5, 18.288], [-2.419, 9.027, 18.283], [-4.965, 8.058, 18.309], [3.379, 6.289, 18.317], [0.734, 5.302, 18.358], [-1.85, 4.482, 18.37], [-6.494, 5.012, 19.501], [1.193, 7.73, 19.527], [-4.56, 10.454, 19.496], [-1.374, 6.844, 19.506], [1.831, 3.137, 19.58], [-3.928, 5.881, 19.535], [-0.739, 2.271, 19.579], [-8.563, 6.465, 20.687], [-0.945, 9.201, 20.739], [2.282, 5.545, 20.74], [-3.484, 8.281, 20.732], [-0.3, 4.645, 20.765], [-6.031, 7.35, 20.729], [-2.862, 3.71, 20.774], [-1.787, 1.519, 21.989], [-3.061, 10.659, 21.946], [0.14, 7.024, 21.938], [-5.603, 9.731, 21.951], [-2.415, 6.104, 21.946], [0.771, 2.432, 21.984], [-4.979, 5.18, 21.97], [-3.907, 2.992, 23.199], [3.773, 5.73, 23.163], [-1.983, 8.485, 23.172], [1.224, 4.832, 23.141], [-4.528, 7.572, 23.161], [-1.359, 3.895, 23.171], [-7.078, 6.636, 23.185], [-1.552, 10.831, 24.433], [1.626, 7.17, 24.436], [-4.111, 9.945, 24.4], [-0.909, 6.28, 24.35], [-6.646, 9.016, 24.406], [-3.481, 5.378, 24.369], [-0.282, 1.694, 24.4]]}, "structure_relaxed_in_r2scan": {"lattice_angstrom": [[4.468, 6.376, 0.0], [-8.936, 6.376, 0.0], [2.965, 1.528, 41.687]], "species": ["Pd", "Pd", "Pd", "Pd", "Pd", "Pd", "Pd", "Zn", "Pd", "Pd", "Pd", "Pd", "Pd", "Pd", "Zn", "Te", "Pd", "Zn", "Pd", "Pd", "Pd", "Te", "Te", "Te", "Pd", "Pd", "Pd", "Cd", "Te", "Cd", "Te", "Te", "Cd", "Zn", "Te", "Zn", "Te", "Zn", "Te", "Te", "Cd", "Te", "Cd", "Te", "Cd", "Zn", "Te", "Zn", "Te", "Zn", "Te", "Te", "Cd", "Te", "Cd", "Te", "Cd", "Zn", "Te", "Zn", "Te", "Zn", "Te", "Te", "Cd", "Te", "Cd", "Te", "Cd", "Zn", "Te", "Zn", "Te", "Zn", "Te", "Te", "Cd", "Te", "Cd", "Te", "Cd", "Te", "Zn", "Zn", "Zn", "Te", "Te", "Te", "Te", "Cd", "Te", "Cd", "Cd", "Pd", "Pd", "Pd", "Cd", "Pd", "Pd", "Zn", "Pd", "Te", "Pd", "Pd", "Te", "Zn", "Te", "Pd", "Pd", "Pd", "Pd", "Pd", "Pd", "Zn", "Pd", "Pd", "Pd", "Pd", "Pd", "Pd", "Pd", "Pd", "Pd", "Pd", "Pd", "Pd", "Pd", "Pd", "Pd", "Pd", "Pd", "Pd", "Pd", "Pd", "Pd", "Pd", "Pd", "Pd", "Pd", "Pd", "Pd", "Pd", "Pd", "Pd", "Pd", "Pd", "Pd", "Pd", "Pd", "Pd", "Pd", "Pd", "Pd", "Pd", "Pd", "Pd"], "cartesian_positions_angstrom": [[-2.81, 2.548, -16.18], [2.276, 4.384, -16.052], [-4.081, 11.7, -16.069], [-6.022, 6.226, -16.088], [-3.479, 7.09, -16.083], [-0.896, 8.056, -16.054], [-0.281, 3.472, -16.046], [-4.954, 4.099, -15.152], [0.099, 5.825, -14.799], [-5.5, 8.638, -14.786], [2.717, 6.812, -14.8], [0.81, 1.369, -14.784], [-2.927, 9.49, -14.728], [-2.485, 4.682, -14.67], [-5.065, 10.98, -13.878], [-2.082, 7.069, -13.809], [0.683, 8.58, -13.643], [-1.144, 2.71, -13.707], [-7.162, 5.521, -13.588], [-4.58, 6.324, -13.602], [1.447, 3.776, -13.462], [1.52, 6.311, -12.526], [-6.577, 7.865, -12.484], [-1.37, 9.981, -12.445], [-0.82, 4.838, -12.254], [-0.321, 0.496, -12.244], [-3.42, 4.404, -12.009], [-1.87, 2.472, -10.755], [-4.482, 11.549, -10.112], [-6.617, 9.737, -9.988], [-0.157, 4.602, -9.696], [-4.075, 4.594, -9.494], [-2.208, 10.051, -9.554], [-4.476, 6.489, -7.741], [-2.241, 7.868, -7.82], [-9.022, 6.42, -7.764], [-6.709, 7.858, -7.855], [0.024, 6.438, -7.774], [2.213, 7.889, -7.964], [-4.468, 4.912, -5.585], [-2.234, 9.564, -5.585], [-4.468, 11.288, -5.585], [2.234, 3.188, -5.585], [0.0, 4.912, -5.585], [-2.234, 3.188, -5.585], [-4.468, 6.376, -3.351], [-2.234, 7.841, -3.351], [-8.936, 6.376, -3.351], [-6.702, 7.841, -3.351], [0.0, 6.376, -3.351], [2.234, 7.841, -3.351], [-4.468, 4.912, -1.117], [-2.234, 9.564, -1.117], [-4.468, 11.288, -1.117], [2.234, 3.188, -1.117], [0.0, 4.912, -1.117], [-2.234, 3.188, -1.117], [-4.468, 6.376, 1.117], [-2.234, 7.841, 1.117], [-8.936, 6.376, 1.117], [-6.702, 7.841, 1.117], [0.0, 6.376, 1.117], [2.234, 7.841, 1.117], [-4.468, 4.912, 3.351], [-2.234, 9.564, 3.351], [-4.468, 11.288, 3.351], [2.234, 3.188, 3.351], [0.0, 4.912, 3.351], [-2.234, 3.188, 3.351], [-4.468, 6.376, 5.585], [-2.234, 7.841, 5.585], [-8.936, 6.376, 5.585], [-6.702, 7.841, 5.585], [0.0, 6.376, 5.585], [2.234, 7.841, 5.585], [-4.457, 4.985, 7.85], [-2.168, 9.542, 7.858], [-4.437, 11.206, 7.758], [2.231, 3.139, 7.877], [-0.02, 4.856, 7.729], [-2.28, 3.222, 7.797], [2.233, 7.593, 9.809], [-0.147, 6.373, 9.896], [-4.372, 6.566, 10.012], [-4.4, 12.56, 10.031], [-6.724, 7.837, 10.154], [-2.173, 8.032, 10.247], [-0.351, 4.556, 11.845], [-4.489, 5.171, 12.254], [2.213, 3.293, 12.359], [-4.355, 11.204, 12.325], [-2.319, 1.603, 12.493], [-1.88, 9.516, 12.881], [-2.35, 4.523, 13.606], [1.055, 5.562, 13.795], [3.777, 6.473, 14.317], [-1.582, 7.032, 14.424], [-4.408, 6.342, 14.597], [0.723, 8.522, 14.647], [-1.182, 2.588, 14.774], [1.245, 2.904, 14.951], [-7.122, 6.792, 15.367], [-1.558, 9.645, 15.654], [-0.746, 4.832, 15.893], [-4.039, 8.788, 15.992], [-3.427, 4.311, 16.012], [1.835, 6.16, 16.168], [-3.61, 11.231, 16.922], [-2.866, 6.61, 16.993], [-6.176, 10.19, 17.022], [-0.326, 7.511, 17.03], [-2.174, 2.205, 17.059], [-5.448, 5.644, 17.08], [0.257, 2.989, 17.376], [-7.524, 7.26, 18.064], [-4.36, 3.528, 18.294], [-2.414, 9.041, 18.289], [-4.982, 8.068, 18.304], [3.361, 6.292, 18.303], [0.738, 5.311, 18.377], [-1.844, 4.49, 18.366], [-6.494, 5.036, 19.498], [1.19, 7.745, 19.518], [-4.56, 10.462, 19.482], [-1.379, 6.86, 19.51], [1.829, 3.148, 19.571], [-3.92, 5.906, 19.536], [-0.736, 2.275, 19.569], [-8.571, 6.477, 20.673], [-0.951, 9.216, 20.744], [2.274, 5.55, 20.747], [-3.487, 8.296, 20.738], [-0.308, 4.646, 20.772], [-6.037, 7.368, 20.727], [-2.871, 3.72, 20.782], [-1.79, 1.521, 21.983], [-3.069, 10.67, 21.948], [0.135, 7.02, 21.941], [-5.601, 9.733, 21.954], [-2.425, 6.108, 21.952], [0.769, 2.427, 21.993], [-4.986, 5.189, 21.967], [-3.919, 2.984, 23.203], [3.765, 5.73, 23.167], [-1.995, 8.473, 23.17], [1.221, 4.816, 23.142], [-4.544, 7.562, 23.17], [-1.367, 3.878, 23.182], [-7.086, 6.632, 23.19], [-1.572, 10.831, 24.436], [1.619, 7.159, 24.439], [-4.13, 9.931, 24.408], [-0.915, 6.27, 24.348], [-6.663, 9.009, 24.422], [-3.497, 5.364, 24.376], [-0.291, 1.684, 24.42]]}}, {"contact_face": "(311)", "contact_strains_percent": [3.3, -6.7], "area_angstrom2": 85.5, "formula": "Cd18Pd77Te37Zn19", "electron_barrier_eV": 0.57, "hole_barrier_eV": 0.9, "interface_energy_J_per_m2": -0.21, "rough_electron_barriers_at_the_semiconductors_upper_and_lower_faces_from_the_field_in_its_middle_eV": [0.51, 0.63], "k_mesh": [4, 2, 1], "largest_force_eV_per_angstrom": 0.053, "relaxation_settled": true, "thickest_mixed_layer_angstrom": 4.0, "contact_atoms": 77, "contact_atoms_over_3.6_angstrom_from_the_semiconductors": 32, "structure_from_the_learned_potential": {"lattice_angstrom": [[4.468, 6.376, 0.0], [-8.936, 6.376, 0.0], [-1.883, 5.39, 39.109]], "species": ["Pd", "Pd", "Pd", "Pd", "Pd", "Pd", "Pd", "Te", "Te", "Pd", "Pd", "Pd", "Pd", "Pd", "Zn", "Zn", "Zn", "Zn", "Pd", "Pd", "Pd", "Pd", "Te", "Pd", "Pd", "Pd", "Te", "Pd", "Pd", "Cd", "Cd", "Te", "Cd", "Te", "Te", "Zn", "Te", "Zn", "Te", "Zn", "Te", "Te", "Cd", "Te", "Cd", "Te", "Cd", "Zn", "Te", "Zn", "Te", "Zn", "Te", "Te", "Cd", "Te", "Cd", "Te", "Cd", "Zn", "Te", "Zn", "Te", "Zn", "Te", "Te", "Cd", "Te", "Cd", "Te", "Cd", "Zn", "Te", "Zn", "Te", "Zn", "Te", "Te", "Cd", "Te", "Cd", "Te", "Cd", "Zn", "Zn", "Zn", "Te", "Te", "Te", "Pd", "Pd", "Pd", "Te", "Te", "Te", "Pd", "Pd", "Cd", "Cd", "Pd", "Pd", "Cd", "Pd", "Pd", "Pd", "Pd", "Pd", "Pd", "Pd", "Pd", "Pd", "Pd", "Pd", "Pd", "Pd", "Pd", "Pd", "Pd", "Pd", "Pd", "Pd", "Pd", "Pd", "Pd", "Pd", "Pd", "Pd", "Pd", "Pd", "Pd", "Pd", "Pd", "Pd", "Pd", "Pd", "Pd", "Pd", "Pd", "Pd", "Pd", "Pd", "Pd", "Pd", "Pd", "Pd", "Pd", "Pd", "Pd", "Pd", "Pd", "Pd"], "cartesian_positions_angstrom": [[-1.622, 4.917, -16.008], [-6.07, 9.503, -15.933], [-1.573, 10.389, -15.908], [-6.024, 6.735, -15.938], [-1.65, 7.71, -15.903], [-1.629, 2.233, -15.872], [2.819, 5.856, -15.702], [-8.386, 7.192, -15.038], [0.307, 6.229, -14.991], [-4.042, 8.067, -14.72], [-3.908, 5.354, -14.692], [-3.964, 10.723, -14.677], [0.498, 3.47, -14.594], [0.498, 8.939, -14.462], [-6.278, 5.276, -13.653], [-1.917, 3.975, -13.626], [2.637, 4.364, -13.484], [2.502, 7.618, -13.464], [-2.01, 9.16, -13.281], [-6.541, 8.087, -13.283], [-4.393, 12.597, -12.681], [0.18, 5.305, -12.516], [-4.102, 7.026, -12.376], [-4.096, 4.266, -12.184], [-0.31, 2.573, -12.076], [-4.514, 9.68, -11.997], [-0.053, 7.934, -11.902], [-6.368, 6.04, -11.232], [2.267, 6.792, -11.062], [-6.779, 8.799, -10.628], [-2.344, 9.369, -10.384], [-4.441, 11.699, -10.216], [-2.203, 3.209, -10.242], [0.33, 4.654, -9.949], [-4.621, 4.687, -9.558], [-4.457, 6.519, -7.654], [-2.237, 7.868, -7.926], [-8.91, 6.513, -7.681], [-6.671, 7.923, -7.873], [-0.007, 6.376, -7.804], [2.218, 7.874, -7.881], [-4.468, 4.912, -5.585], [-2.234, 9.564, -5.585], [-4.468, 11.288, -5.585], [2.234, 3.188, -5.585], [0.0, 4.912, -5.585], [-2.234, 3.188, -5.585], [-4.468, 6.376, -3.351], [-2.234, 7.841, -3.351], [-8.936, 6.376, -3.351], [-6.702, 7.841, -3.351], [0.0, 6.376, -3.351], [2.234, 7.841, -3.351], [-4.468, 4.912, -1.117], [-2.234, 9.564, -1.117], [-4.468, 11.288, -1.117], [2.234, 3.188, -1.117], [0.0, 4.912, -1.117], [-2.234, 3.188, -1.117], [-4.468, 6.376, 1.117], [-2.234, 7.841, 1.117], [-8.936, 6.376, 1.117], [-6.702, 7.841, 1.117], [0.0, 6.376, 1.117], [2.234, 7.841, 1.117], [-4.468, 4.912, 3.351], [-2.234, 9.564, 3.351], [-4.468, 11.288, 3.351], [2.234, 3.188, 3.351], [0.0, 4.912, 3.351], [-2.234, 3.188, 3.351], [-4.468, 6.376, 5.585], [-2.234, 7.841, 5.585], [-8.936, 6.376, 5.585], [-6.702, 7.841, 5.585], [0.0, 6.376, 5.585], [2.234, 7.841, 5.585], [-4.464, 4.886, 7.8], [-2.205, 9.528, 7.831], [-4.437, 11.259, 7.788], [2.238, 3.195, 7.805], [-0.031, 4.855, 7.777], [-2.26, 3.119, 7.874], [-8.857, 6.389, 9.889], [-4.518, 6.302, 10.015], [0.005, 6.211, 10.002], [-2.262, 7.812, 10.089], [2.208, 7.792, 10.142], [-6.606, 7.97, 10.138], [-0.112, 8.139, 11.766], [0.146, 1.608, 11.89], [-4.293, 8.154, 11.911], [-4.534, 4.472, 12.06], [0.062, 4.398, 12.105], [-4.222, 11.227, 12.259], [-6.499, 6.057, 13.177], [-2.18, 9.661, 13.194], [2.21, 7.864, 13.296], [-2.206, 6.963, 13.329], [2.297, 5.116, 13.319], [-2.246, 4.27, 13.328], [-6.606, 8.752, 13.343], [-0.051, 0.08, 14.441], [-0.123, 2.833, 14.525], [-0.089, 5.591, 14.543], [-0.114, 8.303, 14.605], [-4.543, 10.02, 14.599], [-4.575, 7.315, 14.654], [-4.572, 4.622, 14.663], [-6.966, 4.93, 15.806], [1.995, 6.72, 15.807], [-2.502, 8.569, 15.837], [-6.99, 7.631, 15.832], [-2.49, 5.824, 15.873], [-2.502, 3.088, 15.856], [1.961, 3.99, 15.857], [-0.433, 4.312, 17.034], [-0.416, 7.037, 17.023], [-0.433, 9.777, 17.053], [-4.91, 8.867, 17.044], [-4.907, 6.124, 17.073], [-4.892, 11.609, 17.001], [-0.43, 1.585, 16.986], [1.649, 5.5, 18.263], [1.652, 8.231, 18.259], [-2.824, 4.59, 18.298], [-2.837, 10.083, 18.25], [-2.83, 7.339, 18.272], [-7.305, 6.427, 18.255], [1.624, 2.772, 18.269], [3.722, 6.73, 19.453], [-0.761, 3.084, 19.485], [-0.746, 5.822, 19.47], [-5.226, 4.908, 19.476], [-0.756, 8.565, 19.445], [-5.238, 7.644, 19.476], [-5.233, 10.367, 19.482], [-7.638, 7.947, 20.706], [1.311, 4.284, 20.715], [1.346, 7.016, 20.682], [-3.162, 6.089, 20.714], [-3.162, 3.355, 20.718], [-3.182, 8.846, 20.688], [-3.154, 11.595, 20.672], [-5.584, 9.15, 21.977], [3.391, 5.503, 21.901], [-1.08, 1.853, 21.943], [-1.079, 7.392, 21.814], [-1.113, 4.568, 21.913], [-1.063, 10.081, 21.9], [-5.548, 6.477, 21.886]]}, "structure_relaxed_in_r2scan": {"lattice_angstrom": [[4.468, 6.376, 0.0], [-8.936, 6.376, 0.0], [-1.874, 5.392, 39.125]], "species": ["Pd", "Pd", "Pd", "Pd", "Pd", "Pd", "Pd", "Te", "Te", "Pd", "Pd", "Pd", "Pd", "Pd", "Zn", "Zn", "Zn", "Zn", "Pd", "Pd", "Pd", "Pd", "Te", "Pd", "Pd", "Pd", "Te", "Pd", "Pd", "Cd", "Cd", "Te", "Cd", "Te", "Te", "Zn", "Te", "Zn", "Te", "Zn", "Te", "Te", "Cd", "Te", "Cd", "Te", "Cd", "Zn", "Te", "Zn", "Te", "Zn", "Te", "Te", "Cd", "Te", "Cd", "Te", "Cd", "Zn", "Te", "Zn", "Te", "Zn", "Te", "Te", "Cd", "Te", "Cd", "Te", "Cd", "Zn", "Te", "Zn", "Te", "Zn", "Te", "Te", "Cd", "Te", "Cd", "Te", "Cd", "Zn", "Zn", "Zn", "Te", "Te", "Te", "Pd", "Pd", "Pd", "Te", "Te", "Te", "Pd", "Pd", "Cd", "Cd", "Pd", "Pd", "Cd", "Pd", "Pd", "Pd", "Pd", "Pd", "Pd", "Pd", "Pd", "Pd", "Pd", "Pd", "Pd", "Pd", "Pd", "Pd", "Pd", "Pd", "Pd", "Pd", "Pd", "Pd", "Pd", "Pd", "Pd", "Pd", "Pd", "Pd", "Pd", "Pd", "Pd", "Pd", "Pd", "Pd", "Pd", "Pd", "Pd", "Pd", "Pd", "Pd", "Pd", "Pd", "Pd", "Pd", "Pd", "Pd", "Pd", "Pd", "Pd", "Pd"], "cartesian_positions_angstrom": [[-1.634, 4.911, -16.022], [-6.067, 9.511, -15.937], [-1.579, 10.389, -15.905], [-6.028, 6.739, -15.922], [-1.653, 7.722, -15.919], [-1.626, 2.236, -15.889], [2.78, 5.858, -15.708], [-8.407, 7.164, -15.074], [0.267, 6.237, -14.999], [-4.02, 8.085, -14.731], [-3.91, 5.346, -14.679], [-3.975, 10.745, -14.65], [0.506, 3.46, -14.582], [0.506, 8.937, -14.468], [-6.278, 5.292, -13.652], [-1.908, 3.979, -13.624], [2.649, 4.359, -13.487], [2.515, 7.668, -13.444], [-2.011, 9.188, -13.268], [-6.527, 8.082, -13.298], [-4.392, 12.678, -12.679], [0.197, 5.368, -12.537], [-4.094, 7.02, -12.399], [-4.083, 4.292, -12.143], [-0.293, 2.634, -12.038], [-4.506, 9.65, -11.979], [-0.069, 7.966, -11.888], [-6.352, 6.018, -11.213], [2.225, 6.842, -11.047], [-6.766, 8.754, -10.636], [-2.353, 9.381, -10.382], [-4.471, 11.726, -10.253], [-2.209, 3.2, -10.226], [0.356, 4.625, -9.972], [-4.611, 4.644, -9.511], [-4.456, 6.515, -7.671], [-2.237, 7.867, -7.917], [-8.904, 6.496, -7.706], [-6.67, 7.913, -7.861], [-0.012, 6.358, -7.835], [2.218, 7.848, -7.864], [-4.468, 4.912, -5.585], [-2.234, 9.564, -5.585], [-4.468, 11.288, -5.585], [2.234, 3.188, -5.585], [0.0, 4.912, -5.585], [-2.234, 3.188, -5.585], [-4.468, 6.376, -3.351], [-2.234, 7.841, -3.351], [-8.936, 6.376, -3.351], [-6.702, 7.841, -3.351], [0.0, 6.376, -3.351], [2.234, 7.841, -3.351], [-4.468, 4.912, -1.117], [-2.234, 9.564, -1.117], [-4.468, 11.288, -1.117], [2.234, 3.188, -1.117], [0.0, 4.912, -1.117], [-2.234, 3.188, -1.117], [-4.468, 6.376, 1.117], [-2.234, 7.841, 1.117], [-8.936, 6.376, 1.117], [-6.702, 7.841, 1.117], [0.0, 6.376, 1.117], [2.234, 7.841, 1.117], [-4.468, 4.912, 3.351], [-2.234, 9.564, 3.351], [-4.468, 11.288, 3.351], [2.234, 3.188, 3.351], [0.0, 4.912, 3.351], [-2.234, 3.188, 3.351], [-4.468, 6.376, 5.585], [-2.234, 7.841, 5.585], [-8.936, 6.376, 5.585], [-6.702, 7.841, 5.585], [0.0, 6.376, 5.585], [2.234, 7.841, 5.585], [-4.454, 4.89, 7.8], [-2.196, 9.535, 7.843], [-4.439, 11.251, 7.768], [2.224, 3.191, 7.822], [-0.028, 4.867, 7.779], [-2.252, 3.118, 7.892], [-8.862, 6.426, 9.843], [-4.519, 6.314, 10.03], [0.013, 6.216, 10.03], [-2.256, 7.804, 10.074], [2.224, 7.799, 10.158], [-6.609, 7.97, 10.137], [-0.141, 8.124, 11.776], [0.168, 1.57, 11.884], [-4.267, 8.162, 11.907], [-4.535, 4.477, 12.049], [0.046, 4.371, 12.122], [-4.221, 11.211, 12.276], [-6.498, 6.057, 13.148], [-2.166, 9.674, 13.216], [2.212, 7.867, 13.306], [-2.208, 6.972, 13.342], [2.283, 5.124, 13.279], [-2.266, 4.262, 13.33], [-6.592, 8.747, 13.351], [-0.058, 0.078, 14.45], [-0.126, 2.832, 14.516], [-0.097, 5.601, 14.532], [-0.117, 8.31, 14.617], [-4.546, 10.03, 14.607], [-4.571, 7.328, 14.652], [-4.582, 4.633, 14.66], [-6.964, 4.951, 15.807], [1.992, 6.721, 15.802], [-2.498, 8.583, 15.844], [-6.991, 7.646, 15.816], [-2.489, 5.828, 15.862], [-2.495, 3.09, 15.862], [1.973, 4.002, 15.825], [-0.409, 4.317, 17.02], [-0.414, 7.043, 17.03], [-0.418, 9.787, 17.052], [-4.906, 8.875, 17.046], [-4.899, 6.147, 17.079], [-4.885, 11.615, 17.014], [-0.428, 1.587, 16.984], [1.649, 5.506, 18.264], [1.654, 8.229, 18.268], [-2.812, 4.588, 18.29], [-2.834, 10.09, 18.254], [-2.828, 7.337, 18.282], [-7.303, 6.442, 18.259], [1.625, 2.783, 18.259], [3.714, 6.725, 19.466], [-0.766, 3.077, 19.484], [-0.754, 5.813, 19.471], [-5.225, 4.916, 19.469], [-0.762, 8.568, 19.456], [-5.24, 7.652, 19.484], [-5.242, 10.37, 19.484], [-7.642, 7.943, 20.697], [1.298, 4.277, 20.731], [1.333, 6.998, 20.696], [-3.179, 6.082, 20.725], [-3.165, 3.345, 20.723], [-3.189, 8.844, 20.698], [-3.165, 11.587, 20.681], [-5.584, 9.145, 21.993], [3.381, 5.488, 21.926], [-1.08, 1.841, 21.954], [-1.085, 7.38, 21.819], [-1.126, 4.55, 21.92], [-1.065, 10.068, 21.889], [-5.558, 6.472, 21.892]]}}, {"contact_face": "(100)", "contact_strains_percent": [-0.4, -6.4], "area_angstrom2": 85.5, "formula": "Cd19Pd80Te39Zn22", "electron_barrier_eV": 0.66, "hole_barrier_eV": 0.81, "interface_energy_J_per_m2": -0.17, "rough_electron_barriers_at_the_semiconductors_upper_and_lower_faces_from_the_field_in_its_middle_eV": [0.87, 0.46], "k_mesh": [4, 2, 1], "largest_force_eV_per_angstrom": 0.043, "relaxation_settled": true, "thickest_mixed_layer_angstrom": 4.6, "contact_atoms": 80, "contact_atoms_over_3.6_angstrom_from_the_semiconductors": 37, "structure_from_the_learned_potential": {"lattice_angstrom": [[4.468, 6.376, 0.0], [-8.936, 6.376, 0.0], [-3.027, 2.222, 42.045]], "species": ["Pd", "Pd", "Pd", "Pd", "Pd", "Pd", "Pd", "Pd", "Pd", "Pd", "Pd", "Pd", "Zn", "Zn", "Pd", "Pd", "Pd", "Pd", "Pd", "Pd", "Pd", "Pd", "Pd", "Te", "Zn", "Zn", "Te", "Te", "Pd", "Pd", "Te", "Cd", "Te", "Te", "Cd", "Cd", "Zn", "Te", "Zn", "Te", "Zn", "Te", "Te", "Cd", "Te", "Cd", "Te", "Cd", "Zn", "Te", "Zn", "Te", "Zn", "Te", "Te", "Cd", "Te", "Cd", "Te", "Cd", "Zn", "Te", "Zn", "Te", "Zn", "Te", "Te", "Cd", "Te", "Cd", "Te", "Cd", "Zn", "Te", "Zn", "Te", "Zn", "Te", "Te", "Cd", "Te", "Cd", "Te", "Cd", "Te", "Zn", "Zn", "Zn", "Te", "Te", "Te", "Te", "Te", "Cd", "Cd", "Pd", "Cd", "Pd", "Pd", "Pd", "Pd", "Cd", "Pd", "Pd", "Te", "Zn", "Pd", "Pd", "Pd", "Zn", "Te", "Zn", "Pd", "Pd", "Pd", "Pd", "Pd", "Pd", "Te", "Pd", "Pd", "Pd", "Pd", "Pd", "Pd", "Pd", "Pd", "Pd", "Pd", "Pd", "Pd", "Pd", "Pd", "Pd", "Pd", "Pd", "Pd", "Pd", "Pd", "Pd", "Pd", "Pd", "Pd", "Pd", "Pd", "Pd", "Pd", "Pd", "Pd", "Pd", "Pd", "Pd", "Pd", "Pd", "Pd", "Pd", "Pd", "Pd", "Pd", "Pd"], "cartesian_positions_angstrom": [[1.213, 6.79, -16.446], [-0.991, 3.587, -16.428], [-3.583, 3.048, -16.363], [-6.604, 5.189, -16.247], [-0.672, 0.962, -16.327], [-4.378, 8.39, -16.243], [1.572, 4.168, -16.3], [-1.724, 8.881, -16.232], [-7.008, 7.883, -16.225], [-3.981, 5.693, -16.224], [-1.366, 6.224, -16.265], [-4.766, 11.067, -16.165], [-2.805, 7.203, -14.432], [0.115, 5.192, -14.434], [-2.387, 4.358, -14.252], [-8.092, 6.243, -14.199], [0.092, 7.826, -14.244], [-5.103, 4.137, -14.19], [-5.358, 6.828, -14.168], [-6.001, 9.58, -14.192], [-3.31, 9.871, -14.157], [2.541, 6.126, -14.178], [0.112, 2.587, -14.156], [-2.162, 2.086, -12.977], [-4.906, 11.206, -12.572], [-3.864, 5.611, -12.518], [-7.025, 7.924, -12.489], [-1.677, 8.809, -12.448], [-1.316, 6.176, -12.452], [1.376, 4.413, -12.297], [-0.188, 5.057, -10.208], [-2.24, 3.095, -10.177], [-4.373, 4.992, -9.961], [-4.508, 11.247, -9.943], [2.096, 3.248, -9.905], [-2.175, 9.763, -9.764], [-4.429, 6.427, -7.753], [-2.183, 7.825, -7.788], [-8.968, 6.404, -7.764], [-6.721, 7.818, -7.811], [0.034, 6.341, -7.838], [2.222, 7.851, -7.875], [-4.468, 4.912, -5.585], [-2.234, 9.564, -5.585], [-4.468, 11.288, -5.585], [2.234, 3.188, -5.585], [0.0, 4.912, -5.585], [-2.234, 3.188, -5.585], [-4.468, 6.376, -3.351], [-2.234, 7.841, -3.351], [-8.936, 6.376, -3.351], [-6.702, 7.841, -3.351], [0.0, 6.376, -3.351], [2.234, 7.841, -3.351], [-4.468, 4.912, -1.117], [-2.234, 9.564, -1.117], [-4.468, 11.288, -1.117], [2.234, 3.188, -1.117], [0.0, 4.912, -1.117], [-2.234, 3.188, -1.117], [-4.468, 6.376, 1.117], [-2.234, 7.841, 1.117], [-8.936, 6.376, 1.117], [-6.702, 7.841, 1.117], [0.0, 6.376, 1.117], [2.234, 7.841, 1.117], [-4.468, 4.912, 3.351], [-2.234, 9.564, 3.351], [-4.468, 11.288, 3.351], [2.234, 3.188, 3.351], [0.0, 4.912, 3.351], [-2.234, 3.188, 3.351], [-4.468, 6.376, 5.585], [-2.234, 7.841, 5.585], [-8.936, 6.376, 5.585], [-6.702, 7.841, 5.585], [0.0, 6.376, 5.585], [2.234, 7.841, 5.585], [-4.462, 4.848, 7.732], [-2.223, 9.491, 7.897], [-4.449, 11.242, 7.779], [2.199, 3.249, 7.778], [-0.023, 4.955, 7.835], [-2.202, 3.177, 7.824], [-6.673, 7.758, 9.921], [4.443, 6.363, 9.95], [-4.41, 6.319, 9.903], [-0.012, 6.359, 10.129], [2.228, 7.86, 10.086], [-2.249, 7.854, 10.223], [-4.341, 4.661, 12.02], [0.185, 4.647, 12.199], [-4.876, 11.307, 12.247], [-6.734, 8.077, 12.678], [-1.965, 2.623, 12.707], [-6.808, 5.228, 12.906], [-2.555, 8.816, 12.963], [-2.016, 5.579, 13.319], [1.887, 6.274, 13.386], [-4.56, 6.512, 13.844], [-0.001, 0.692, 13.942], [-0.142, 7.812, 14.415], [-4.033, 10.866, 14.971], [-5.376, 3.973, 15.214], [-5.187, 8.595, 15.292], [-6.722, 6.237, 15.277], [0.006, 5.267, 15.29], [-2.186, 2.088, 15.334], [-2.657, 7.606, 15.395], [-2.704, 4.817, 15.593], [0.382, 2.659, 15.606], [2.708, 5.804, 15.702], [-6.889, 7.893, 17.346], [-3.691, 3.186, 17.396], [-4.116, 5.859, 17.406], [1.151, 6.909, 17.421], [-1.449, 6.376, 17.495], [-6.703, 5.197, 17.516], [-1.708, 9.027, 17.472], [1.546, 4.239, 17.464], [-1.116, 3.733, 17.464], [-0.639, 1.011, 17.452], [-4.812, 11.12, 17.556], [-4.262, 8.515, 17.664], [-2.174, 2.104, 19.518], [0.058, 5.288, 19.547], [-2.546, 4.745, 19.552], [-5.128, 4.26, 19.592], [-0.313, 7.955, 19.557], [-2.923, 7.36, 19.66], [-5.555, 6.897, 19.581], [-8.142, 6.371, 19.561], [-3.284, 10.079, 19.657], [-5.928, 9.562, 19.592], [0.437, 2.625, 19.52], [2.648, 5.842, 19.543], [-3.636, 3.143, 21.618], [-1.394, 6.318, 21.634], [-4.036, 5.811, 21.645], [-6.668, 5.316, 21.637], [-1.791, 9.0, 21.648], [-4.441, 8.493, 21.646], [-7.05, 7.974, 21.632], [-0.698, 1.05, 21.635], [-4.823, 11.166, 21.648], [1.528, 4.238, 21.646], [-1.045, 3.676, 21.609], [1.195, 6.875, 21.62], [-5.149, 4.224, 23.629], [-2.917, 7.407, 23.634], [-5.558, 6.913, 23.671], [-8.165, 6.375, 23.711], [-3.332, 10.09, 23.662], [-5.923, 9.553, 23.727], [0.42, 2.645, 23.743], [-2.157, 2.084, 23.724], [2.646, 5.823, 23.762], [0.069, 5.283, 23.725], [-2.512, 4.729, 23.667], [-0.275, 7.918, 23.671]]}, "structure_relaxed_in_r2scan": {"lattice_angstrom": [[4.468, 6.376, 0.0], [-8.936, 6.376, 0.0], [-3.016, 2.234, 42.096]], "species": ["Pd", "Pd", "Pd", "Pd", "Pd", "Pd", "Pd", "Pd", "Pd", "Pd", "Pd", "Pd", "Zn", "Zn", "Pd", "Pd", "Pd", "Pd", "Pd", "Pd", "Pd", "Pd", "Pd", "Te", "Zn", "Zn", "Te", "Te", "Pd", "Pd", "Te", "Cd", "Te", "Te", "Cd", "Cd", "Zn", "Te", "Zn", "Te", "Zn", "Te", "Te", "Cd", "Te", "Cd", "Te", "Cd", "Zn", "Te", "Zn", "Te", "Zn", "Te", "Te", "Cd", "Te", "Cd", "Te", "Cd", "Zn", "Te", "Zn", "Te", "Zn", "Te", "Te", "Cd", "Te", "Cd", "Te", "Cd", "Zn", "Te", "Zn", "Te", "Zn", "Te", "Te", "Cd", "Te", "Cd", "Te", "Cd", "Te", "Zn", "Zn", "Zn", "Te", "Te", "Te", "Te", "Te", "Cd", "Cd", "Pd", "Cd", "Pd", "Pd", "Pd", "Pd", "Cd", "Pd", "Pd", "Te", "Zn", "Pd", "Pd", "Pd", "Zn", "Te", "Zn", "Pd", "Pd", "Pd", "Pd", "Pd", "Pd", "Te", "Pd", "Pd", "Pd", "Pd", "Pd", "Pd", "Pd", "Pd", "Pd", "Pd", "Pd", "Pd", "Pd", "Pd", "Pd", "Pd", "Pd", "Pd", "Pd", "Pd", "Pd", "Pd", "Pd", "Pd", "Pd", "Pd", "Pd", "Pd", "Pd", "Pd", "Pd", "Pd", "Pd", "Pd", "Pd", "Pd", "Pd", "Pd", "Pd", "Pd", "Pd"], "cartesian_positions_angstrom": [[1.221, 6.809, -16.455], [-1.012, 3.562, -16.432], [-3.606, 3.056, -16.375], [-6.61, 5.181, -16.252], [-0.666, 0.948, -16.326], [-4.384, 8.385, -16.248], [1.547, 4.178, -16.311], [-1.737, 8.876, -16.253], [-7.008, 7.873, -16.236], [-3.988, 5.69, -16.23], [-1.356, 6.208, -16.293], [-4.773, 11.055, -16.178], [-2.797, 7.186, -14.444], [0.106, 5.195, -14.427], [-2.381, 4.35, -14.26], [-8.109, 6.245, -14.198], [0.07, 7.816, -14.268], [-5.085, 4.137, -14.186], [-5.355, 6.825, -14.17], [-5.988, 9.578, -14.214], [-3.306, 9.88, -14.164], [2.533, 6.104, -14.191], [0.123, 2.596, -14.179], [-2.172, 2.07, -13.007], [-4.931, 11.197, -12.568], [-3.848, 5.602, -12.512], [-7.021, 7.934, -12.503], [-1.685, 8.812, -12.466], [-1.308, 6.176, -12.421], [1.347, 4.41, -12.266], [-0.187, 5.046, -10.176], [-2.24, 3.082, -10.212], [-4.366, 4.988, -9.954], [-4.494, 11.253, -9.938], [2.105, 3.282, -9.89], [-2.166, 9.764, -9.767], [-4.419, 6.428, -7.759], [-2.175, 7.829, -7.784], [-8.973, 6.413, -7.764], [-6.716, 7.823, -7.815], [0.045, 6.329, -7.841], [2.223, 7.857, -7.878], [-4.468, 4.912, -5.585], [-2.234, 9.564, -5.585], [-4.468, 11.288, -5.585], [2.234, 3.188, -5.585], [0.0, 4.912, -5.585], [-2.234, 3.188, -5.585], [-4.468, 6.376, -3.351], [-2.234, 7.841, -3.351], [-8.936, 6.376, -3.351], [-6.702, 7.841, -3.351], [0.0, 6.376, -3.351], [2.234, 7.841, -3.351], [-4.468, 4.912, -1.117], [-2.234, 9.564, -1.117], [-4.468, 11.288, -1.117], [2.234, 3.188, -1.117], [0.0, 4.912, -1.117], [-2.234, 3.188, -1.117], [-4.468, 6.376, 1.117], [-2.234, 7.841, 1.117], [-8.936, 6.376, 1.117], [-6.702, 7.841, 1.117], [0.0, 6.376, 1.117], [2.234, 7.841, 1.117], [-4.468, 4.912, 3.351], [-2.234, 9.564, 3.351], [-4.468, 11.288, 3.351], [2.234, 3.188, 3.351], [0.0, 4.912, 3.351], [-2.234, 3.188, 3.351], [-4.468, 6.376, 5.585], [-2.234, 7.841, 5.585], [-8.936, 6.376, 5.585], [-6.702, 7.841, 5.585], [0.0, 6.376, 5.585], [2.234, 7.841, 5.585], [-4.464, 4.848, 7.733], [-2.223, 9.484, 7.917], [-4.447, 11.238, 7.767], [2.2, 3.247, 7.788], [-0.026, 4.949, 7.828], [-2.213, 3.17, 7.838], [-6.674, 7.742, 9.91], [4.444, 6.345, 9.963], [-4.413, 6.293, 9.939], [-0.008, 6.334, 10.144], [2.225, 7.848, 10.08], [-2.25, 7.838, 10.236], [-4.353, 4.651, 12.059], [0.217, 4.62, 12.213], [-4.891, 11.314, 12.241], [-6.747, 8.125, 12.668], [-1.994, 2.663, 12.714], [-6.82, 5.262, 12.856], [-2.588, 8.87, 12.972], [-1.985, 5.619, 13.269], [1.858, 6.328, 13.338], [-4.565, 6.518, 13.876], [-0.017, 0.709, 13.933], [-0.154, 7.808, 14.432], [-4.031, 10.895, 14.938], [-5.36, 3.985, 15.194], [-5.177, 8.639, 15.275], [-6.723, 6.24, 15.253], [0.007, 5.237, 15.238], [-2.197, 2.096, 15.329], [-2.664, 7.626, 15.387], [-2.706, 4.808, 15.548], [0.369, 2.634, 15.641], [2.692, 5.816, 15.667], [-6.885, 7.878, 17.323], [-3.695, 3.176, 17.37], [-4.104, 5.858, 17.361], [1.152, 6.905, 17.41], [-1.424, 6.377, 17.446], [-6.695, 5.186, 17.49], [-1.707, 9.022, 17.502], [1.554, 4.24, 17.434], [-1.126, 3.745, 17.459], [-0.649, 0.999, 17.455], [-4.803, 11.117, 17.515], [-4.264, 8.512, 17.639], [-2.174, 2.111, 19.511], [0.057, 5.29, 19.532], [-2.542, 4.745, 19.531], [-5.117, 4.274, 19.582], [-0.304, 7.953, 19.563], [-2.921, 7.351, 19.637], [-5.546, 6.896, 19.562], [-8.125, 6.377, 19.548], [-3.287, 10.086, 19.66], [-5.927, 9.554, 19.568], [0.435, 2.633, 19.498], [2.659, 5.839, 19.52], [-3.627, 3.14, 21.633], [-1.387, 6.324, 21.636], [-4.027, 5.807, 21.654], [-6.663, 5.325, 21.646], [-1.79, 9.008, 21.661], [-4.445, 8.49, 21.647], [-7.054, 7.979, 21.631], [-0.698, 1.058, 21.648], [-4.822, 11.172, 21.638], [1.533, 4.241, 21.649], [-1.037, 3.684, 21.606], [1.203, 6.875, 21.61], [-5.141, 4.228, 23.656], [-2.915, 7.407, 23.653], [-5.554, 6.922, 23.688], [-8.161, 6.383, 23.727], [-3.335, 10.094, 23.671], [-5.927, 9.554, 23.761], [0.414, 2.655, 23.762], [-2.156, 2.086, 23.749], [2.65, 5.826, 23.781], [0.077, 5.288, 23.751], [-2.498, 4.732, 23.69], [-0.27, 7.916, 23.696]]}}], "notes_on_the_results": {"notes": ["in all of its cells the two crystals have mixed, so the interface isn't abrupt: the barrier there is that of the mixed layer found, and not of the contact's own crystal and face, and the interface energy includes the heat of that reaction, as far as this thin cell and short search let it go", "the search could add or remove atoms at the chemical potentials given, as if from a reservoir, and the interface energy includes what that gained; had the two crystals been their only source, with pure elements left over or the alloy's proportions shifted, the same cells would give −0.14 J/m², or less if those elements reacted in turn"]}, "run_times": ["structure search with the learned potential PET-MAD, 8 runs (106 to 209 atoms): 534 to 1,549 s each on 16 vCPUs (AMD EPYC, Intel Xeon).", "r²SCAN relaxation in our DFT code, 4 runs (151 to 160 atoms): 265 to 377 s each on 16 vCPUs (AMD EPYC, Intel Xeon).", "r²SCAN single point in our DFT code (153 atoms): 364 s on 60 vCPUs (AMD EPYC).", "r²SCAN single point in our DFT code, 2 runs (156 to 160 atoms): 128 to 138 s each on 60 vCPUs (AMD EPYC).", "r²SCAN single point in our DFT code (151 atoms): 229 s on 16 vCPUs (AMD EPYC)."]}